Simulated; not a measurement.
{"formula": "MnGa2TeSe3", "space_group": "P1", "property": "surface energy and band edges", "of": {"face": "(0 0 1)", "terminations": ["Ga, with 2 Se at 1.25 Å beneath it as cut", "Te, with Se at 0.08 Å beneath it as cut"]}, "method": {"name": "r²SCAN+rVV10 on a slab", "program": "dft"}, "notes": ["The cut breaks 3.0 Ga–Se (2.42 Å) and 3.0 Ga–Te (2.60 Å) bonds per nm², for the two new faces together.", "The slab's two sides differ, so its energy and stress are their means, and any pair of numbers is in the order of the terminations.", "The slab is bare and stoichiometric. A learned potential (PET-OMat) chose its cut.", "The values leave out spin–orbit coupling.", "The remaining notes are on the crystal's structure and ground state.", "Without a U, the gap in r²SCAN+rVV10 of a compound with moments on an open d shell can be several times too narrow.", "r²SCAN+rVV10 can choose the wrong magnetic order, or give one to a crystal that really has none."], "caution": "Some of these results are doubtful; see the notes after them.", "values": {"mean_surface_energy_J_per_m2": null, "ionisation_energy_eV": null, "electron_affinity_eV": null}, "structure": {"cell": {"a": 5.723, "b": 5.824, "c": 6.787, "alpha": 113.96, "beta": 114.34, "gamma": 90.85}, "sites": [["Mn", "1a", 0, 0, 0], ["Ga", "1a", 0.5281, 0.4875, 0.012], ["Ga", "1a", 0.7842, 0.2587, 0.5209], ["Te", "1a", 0.3974, 0.8602, 0.2925], ["Se", "1a", 0.156, 0.1219, 0.7491], ["Se", "1a", 0.626, 0.6048, 0.7459], ["Se", "1a", 0.9085, 0.3944, 0.2776]], "relaxed_in": "r²SCAN+rVV10", "starting_structure": "a calculated one from the Open Quantum Materials Database", "slab": {"atoms": 42, "thickness_A": 16.5, "surface_cell": {"a": 5.82, "b": 11.45, "gamma": 89.1}}}, "ground_state": {"method": "r²SCAN+rVV10", "program": "dft", "energy_above_hull_meV_per_atom": 15, "magnetic_order": "antiferromagnetic"}, "notes_on_the_results": {"notes": ["As cut, the slab has an electric field inside, from a polar cut or from charge that passes between its sides, and it wasn't relaxed. Another termination of this face needn't have one. Such a field tilts a slab's levels, and makes its energy depend on its thickness. So its figures are unreliable, and none is given as a value."], "on_the_method": {"known_error": "None applies, since it gives no value."}}, "run_times": {"this_property": ["The learned potential PET-OMat, first guess at the structure, which DFT may not use (14 atoms): 13 s on 4 vCPUs (AMD EPYC).", "The learned potential PET-OMat, screening and relaxations of candidate slabs, 6 runs (at most 96 atoms): from 70 s (1 face) to 4.6 min (14 faces) on 16 vCPUs (AMD EPYC), summing to 13 min.", "r²SCAN+rVV10 single point, 35 runs (spin-polarised): from 14 s (14 atoms, 30 k-points) to 10 min (70 atoms, 40 k-points, cell with vacuum) on 16 vCPUs (AMD EPYC), summing to 1.8 h.", "r²SCAN+rVV10 relaxation in a fixed cell, 2 runs (spin-polarised, cell with vacuum, 10 steps): 74 s (28 atoms, 6 k-points) and 2.7 min (42 atoms, 8 k-points) on 16 vCPUs (AMD EPYC).", "r²SCAN+rVV10 single point with band energies, 2 runs (spin-polarised): 12 s (14 atoms, 24 k-points, bands at 1 k-point) and 3.6 min (42 atoms, 15 k-points, bands at 22 k-points, cell with vacuum) on 16 vCPUs (AMD EPYC).", "HSE06 single point with band energies (14 atoms, 24 k-points, bands at 5 k-points, spin-polarised): 89 s on 16 vCPUs (AMD EPYC).", "HSE06 single point (28 atoms, 6 k-points, spin-polarised, cell with vacuum): 3.8 min on 16 vCPUs (AMD EPYC).", "Together these used 36 vCPU-hours.", "These runs were for 10 cuts of its faces together."]}}